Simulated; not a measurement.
{"formula": "VTe4O12", "space_group": "P1", "property": "altermagnetism and spin splitting", "method": {"name": "r²SCAN", "program": "dft", "known_error": "Its classing of a given order agreed with a second analysis for all 137 antiferromagnets in our tests, so it is as sure as the calculated order and structure."}, "notes": ["These values belong to the calculated collinear order, which may well not be the real one, and another order would have others.", "The values leave out spin–orbit coupling.", "The remaining notes are on the crystal's structure and ground state.", "r²SCAN can choose the wrong magnetic order, or give one to a crystal that really has none."], "caution": "The crystal's structure or ground state is in some doubt; see the notes after the results.", "structure": {"cell": {"a": 5.029, "b": 5.789, "c": 8.09, "alpha": 77.93, "beta": 89.1, "gamma": 88.07}, "sites": [["V", "1a", 0.001, 0.0076, -0.0023], ["Te", "1a", 0.035, 0.3135, 0.6643], ["Te", "1a", 0.065, 0.4005, 0.2233], ["Te", "1a", 0.5016, 0.8499, 0.2148], ["Te", "1a", 0.4972, 0.7753, 0.6625], ["O", "1a", 0.1363, 0.2911, 0.9004], ["O", "1a", 0.1891, 0.0296, 0.2448], ["O", "1a", 0.1837, 0.6293, 0.6065], ["O", "1a", 0.3095, 0.8229, 0.0106], ["O", "1a", 0.322, 0.1381, 0.5961], ["O", "1a", 0.3636, 0.5389, 0.3091], ["O", "1a", 0.6392, 0.8539, 0.4345], ["O", "1a", 0.6993, 0.1201, 0.1062], ["O", "1a", 0.7066, 0.4679, 0.7091], ["O", "1a", 0.8156, 0.6999, 0.1389], ["O", "1a", 0.8848, 0.0052, 0.7862], ["O", "1a", 0.888, 0.3413, 0.4339]], "relaxed_in": "r²SCAN", "starting_structure": "a calculated one from the Alexandria database"}, "values": {"is_altermagnet": false, "largest_spin_moment_within_a_sphere_μB": 0.7}, "ground_state": {"method": "r²SCAN", "program": "dft", "energy_above_hull_meV_per_atom": 120, "magnetic_order": "antiferromagnetic", "kind_of_order_is_decided_in_this_method": false}, "notes_on_the_results": {"notes": ["In the calculated order, spins are parallel out to 5.03 Å, and opposed in all of the V–V pairs at 5.79 Å and in all at 7.54 Å. The real crystal's pattern can be another.", "It isn't an altermagnet, since a translation takes one spin's atoms to the other's, which makes the two spins' bands the same at every k-point. None of the orders that were searched is one.", "The remaining notes are on the crystal's structure and ground state.", "The magnetic order is undecided, since the lowest states are too close to rank with confidence.", "The gap depends on the order: in r²SCAN and on the same k-points, another state, with a net moment of 1.0 μB per formula unit, has a gap that is 0.12 eV narrower.", "Without a U, the gap in r²SCAN of a compound with moments on an open d shell can be several times too narrow."]}}